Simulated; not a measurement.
{"material": "amorphous C₅₆H₃₃B₁₁ at 2.242 g/cm³", "family": "covalent amorphous films", "design": {"base": "C", "second": "H", "second_percent": 33, "third": "B", "third_percent": 11, "fourth": null, "fourth_percent": 0, "packing": 87}, "nominal_atomic_percent": {"B": 11.0, "C": 56.0, "H": 33.0}, "method": "Learned potentials (NEPs) cooled 6 melts of about 127 atoms (starting temperature 4000 K) at 8.8 to 35 K/ps, at the design's density. Of several coolings of each, the amorphous one of lowest energy was annealed by the learned potential PET-MAD. The amorphous ones were 6 from NEP89. r²SCAN+rVV10 then relaxed each glass's atoms at 0 K. Springs hindered gas molecules from forming while it was hot, and where there is Si they also hinder any O from bonding to C or H. The density is an input. So fast a quench leaves far more dangling bonds than a real film has, and the composition may really crystallise or unmix. VASP then calculated the cells in r²SCAN+rVV10 at one k-point, without spin. A cell counts as relaxed if no force is over 0.15 eV/Å. A learned potential proposes how the ions follow a strain or a field, and directions in which it slides are pinned. That can leave one cell's modulus a fifth too high. The moduli are Voigt's averages, an upper bound. Neighbours are counted within 0.4 Å of the sum of their covalent radii but not across four-membered rings, and their means are over the atoms other than hydrogen. The mean bond length averages each kind of bond's median, and leaves out bonds to hydrogen. The formation energy is from the elements' crystals and molecules, whose runs had their own cutoff and k-meshes, with no correction. The electrons' responses are plain r²SCAN's. The spectrum is of independent electrons on a finer mesh, with the empty bands raised by HSE06's shift. The index is at 633 nm, from ε∞ in a finite field, with that spectrum's dispersion. A defect's absorption can pull a cell's index below √ε∞.", "check_against_measurements": {"summary": "Against measurements on deposited films, at their measured densities, this method's mean error, and its root-mean-square error in a change, were: Young's modulus 15% high and 31% (9 cases, and 4 with no value); index 31% high and 76% (10 cases, and 7 with no value); dielectric constant κ 4% low and 23% (13 cases, and 1 with no value). Over amorphous materials of all sorts, they were 1% high and 2% for 50 bond lengths, and 1% high and 13% for 53 coordination numbers. The index did no better than predicting no change. No formation energy or thermal conductivity was compared.", "properties": {"Young's modulus": {"bar": "missed, with an error in a change of 31%, against a bar of 22% and 143% for predicting no change", "least_change_taken_as_resolved": "37%"}, "dielectric constant κ": {"bar": "missed, with an error in a change of 23%, against a bar of 15% and 40% for predicting no change", "least_change_taken_as_resolved": "27%"}, "mean bond length": {"bar": "missed, with an error in a change of 2.7% among films, against a bar of 2% and 22% for predicting no change", "least_change_taken_as_resolved": "4%"}, "mean coordination number": {"bar": "missed, with an error in a change of 13% (15% among films), against a bar of 10% and 69% for predicting no change", "least_change_taken_as_resolved": "17%"}}, "failed": {"refractive index": "an error in a change of 76%, against a bar of 3.5% and 18% for predicting no change"}}, "density_g_per_cm3": {"mean": 2.242, "standard_error": 0.0, "cells": 6}, "youngs_modulus_gpa": {"mean": 265.321, "standard_error": 8.924, "cells": 6}, "mean_coordination": {"mean": 3.639, "standard_error": 0.016, "cells": 6}, "mean_bond_length_angstrom": {"mean": 1.525, "standard_error": 0.005, "cells": 6}, "formation_energy_ev_per_atom": {"mean": 0.247, "standard_error": 0.007, "cells": 6}, "pressure_gpa": {"mean": 13.101, "standard_error": 1.086, "cells": 6}, "reuss_lower_bound_on_youngs_modulus_gpa": 233.727, "neighbours": {"B": {"B": {"number": 0.548, "median_distance_angstrom": 1.785}, "C": {"number": 2.988, "median_distance_angstrom": 1.578}, "H": {"number": 0.274, "median_distance_angstrom": 1.228}}, "C": {"B": {"number": 0.586, "median_distance_angstrom": 1.578}, "C": {"number": 2.472, "median_distance_angstrom": 1.488}, "H": {"number": 0.547, "median_distance_angstrom": 1.087}}, "H": {"B": {"number": 0.091, "median_distance_angstrom": 1.228}, "C": {"number": 0.929, "median_distance_angstrom": 1.087}}}, "notes_on_the_results": {"remarks": ["Cell 1 gave no response to a field. Its ε∞ was very uneven or far too large, as a level in the gap can make it, and is left out.", "Cell 2 gave no response to a field. Its gap in r²SCAN is under 0.25 eV, which is too narrow for a finite field.", "Cell 3 gave no response to a field. Its gap in r²SCAN is under 0.25 eV, which is too narrow for a finite field.", "Cell 4 gave no response to a field. Its ε∞ was very uneven or far too large, as a level in the gap can make it, and is left out.", "HSE06's highest filled and lowest empty levels at Γ, which may be a defect's, lie 0.58, 0.64, 0.57, 1.04 eV apart in the cells. It puts the six levels on each side of the gap 0.63 eV further apart, on average, than r²SCAN does."]}, "run_times": ["melt and quenches on learned NEPs in LAMMPS, and an anneal on PET-MAD-S 1.6, 6 runs (127 to 128 atoms): 8,748 to 10,839 s each on 4 vCPUs (AMD EPYC).", "r²SCAN+rVV10 relaxation in VASP, 6 runs (127 to 128 atoms): 325 to 955 s each on 16 vCPUs (AMD EPYC, Intel Xeon).", "r²SCAN response to a field in VASP, 2 runs (127 to 128 atoms): 880 to 1,232 s each on 16 vCPUs (AMD EPYC).", "r²SCAN+rVV10 force constants in VASP, 2 runs (127 to 128 atoms): 627 to 876 s each on 16 vCPUs (AMD EPYC).", "r²SCAN+rVV10 elastic constants in VASP, 6 runs (127 to 128 atoms): 500 to 1,356 s each on 16 vCPUs (AMD EPYC, Intel Xeon).", "HSE06 levels in VASP, 4 runs (127 to 128 atoms): 65 to 90 s each on 16 vCPUs (AMD EPYC, Intel Xeon).", "r²SCAN optical spectrum in VASP, 4 runs (127 to 128 atoms): 205 to 312 s each on 16 vCPUs (AMD EPYC, Intel Xeon).", "r²SCAN response to a field in VASP, with no result, 2 runs: 51 to 56 s each on 16 vCPUs (AMD EPYC)."]}